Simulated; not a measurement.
{"formula": "La2GaGe3", "space_group": "Pmm2", "property": "plasma frequency and Fermi velocity", "method": {"name": "r²SCAN", "program": "The DFT code and BoltzTraP2 26.3.1", "known_error": "In our tests on 28 metals, its plasma frequencies missed the measured ones by 13% in the median and were mostly too high, most of all in the magnets Fe and FeSn, at 1.7 and 2.6 times the measured."}, "notes": ["BoltzTraP2 interpolated the bands from 630 irreducible k-points. The sums over the Fermi surface are at 300 K, without spin–orbit coupling. The plasma frequency is Drude's, unscreened. All electrons are taken to have one mean free path λ, which isn't calculated. Correlations that make electrons heavier are left out."], "values": {"plasma_frequency_eV": 3.97, "rms_fermi_velocity_1e5_m_per_s": 5.4, "resistivity_times_mean_free_path_1e-16_ohm_m2": 18.0, "lowest_plasma_frequency_eV": 3.25, "highest_plasma_frequency_eV": 4.63, "resistivity_times_mean_free_path_along_best_axis_1e-16_ohm_m2": 14.3, "resistivity_times_mean_free_path_along_worst_axis_1e-16_ohm_m2": 24.0}, "structure": {"cell": {"a": 4.344, "b": 4.279, "c": 7.69}, "sites": [["La", "1a", 0, 0, 0], ["La", "1b", 0, 0.5, 0.4912], ["Ga", "1c", 0.5, 0, 0.6623], ["Ge", "1c", 0.5, 0, 0.3381], ["Ge", "1d", 0.5, 0.5, 0.163], ["Ge", "1d", 0.5, 0.5, 0.8255]], "relaxed_in": "r²SCAN", "starting_structure": "a calculated one from the Alexandria database"}, "ground_state": {"method": "r²SCAN", "program": "dft", "energy_above_hull_meV_per_atom": 56, "magnetic_order": "none"}, "notes_on_the_results": {"notes": ["The plasma frequency is 4.63 eV along c, 3.91 along b and 3.25 along a, with a root mean square of 3.97. On their own k-mesh, these sums have 0.49 states per eV and atom at the Fermi level.", "The resistivity times λ is 14.3 × 10⁻¹⁶ Ω m² along c, 18.1 along b and 24.0 along a, with a harmonic mean of 18.0."]}, "run_times": {"this_property": ["r²SCAN single point with band energies (6 atoms, 300 k-points, bands at 105 k-points): 27 s on 4 vCPUs (AMD EPYC).", "r²SCAN single point with band energies, 4 runs (6 atoms, 300 k-points): from 11 s (bands at 252 k-points) to 18 s (bands at 630 k-points) on 16 vCPUs (AMD EPYC), summing to 56 s.", "BoltzTraP2, band interpolation and Boltzmann transport, 3 runs (6 atoms, 5 bands): from 6 s (105 irreducible k-points) to 9 s (630 irreducible k-points) on 4 vCPUs (AMD EPYC), summing to 21 s.", "Together these used 18 vCPU-minutes."]}}